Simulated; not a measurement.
{"formula": "BaLaPtTe3", "space_group": "Cmcm", "property": "Bader charges", "method": {"name": "r²SCAN+rVV10, with Bader's analysis of the density", "program": "our DFT code", "known_error": "In our tests on over 100 crystals, our DFT code's and VASP's mean charges of an element differed by 0.01 e in the median, and by about 0.3 e at most, in perchlorates, where our DFT code's match a calculation with all the electrons."}, "notes": ["Sites are numbered by element in the order of the structure's list, and are given only where an element's atoms differ by 0.05 e or more.", "A Bader charge is not an oxidation state: in a salt it's usually smaller, and in an alloy it also counts how the atoms share the space.", "Our own script averages the atoms' charges, and gives any maximum of the density on a bond between two like atoms of a non-metal or metalloid to those atoms.", "Electrons between the atoms, as in an electride, count as an atom's unless the density has a maximum there.", "The values leave out spin–orbit coupling."], "values": {"mean_charges_e": {"Ba": 1.38, "La": 1.68, "Pt": -0.67, "Te": -0.8}, "charges_of_unlike_sites_e": {"Te1": -0.57, "Te2": -0.91}, "mean_basin_volumes_Å3": {"Ba": 28.0, "La": 22.4, "Pt": 26.7, "Te": 39.1}}, "structure": {"cell": {"a": 4.4, "b": 15.097, "c": 11.698}, "sites": [["Ba", "4c", 0, 0.2519, 0.25], ["La", "4a", 0, 0, 0], ["Pt", "4c", 0, 0.5271, 0.25], ["Te", "4c", 0, 0.9276, 0.25], ["Te", "8f", 0, 0.3546, 0.5701]], "relaxed_in": "r²SCAN+rVV10", "starting_structure": "a calculated one from the Alexandria database"}, "ground_state": {"method": "r²SCAN+rVV10", "program": "our DFT code", "energy_above_hull_meV_per_atom": 121, "magnetic_order": "none"}, "run_times": {"this_property": ["Our DFT code, r²SCAN+rVV10 single point with Bader charges (12 atoms, 288 k-points): 25 s on 16 vCPUs (Intel Xeon)."]}}